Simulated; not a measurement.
{"step": "AlH2(CH3)* → AlH(CH3)* + H*", "face": "θ-CuAl₂(101)", "about": "Part of a network of reactions for the thermal atomic layer deposition of CuAl2 on itself. The slab was cut from the crystal at rev-vdW-DF2's lattice (a = 6.044, c = 4.870 Å), and is 6.3 Å thick, with its lowest 42% of atoms held and Al and Cu outermost. In rev-vdW-DF2 its surface energy is 20% above that of the lowest face that was tried, (001), at chemical potentials midway between those of the film's equilibria with its two neighbouring solids. In rev-vdW-DF2's tests of this slab with Cl, CO and an adatom, a finer k-mesh than the energies' moved an energy of adsorption by up to 0.03 eV (2.5%), a wider cell (where the site was the same) by 0.01 eV (1.1%), and more held layers by 0.11 eV (10.4%), where the percentages are of those energies' mean size. By rev-vdW-DF2's static energies this ending would take up more Al even at the film's Al-poor limit, so a lone fragment here binds to a face that would probably be partly covered. The film is taken to be this form of the crystal, though it may grow in another, or be amorphous.", "method": "Plane-wave PAW DFT in our DFT code. rev-vdW-DF2 made the structures and vibrations, from starts that learned potentials proposed, and r²SCAN+rVV10, optB88-vdW and RPBE are single points on those structures. optB88-vdW is close kin to rev-vdW-DF2, so their agreement shows little, and RPBE has no dispersion, so it binds large fragments too weakly. A star marks what is adsorbed. Each fragment is alone in its cell on a clean face, where a film that grows is crowded and rough. Energies are electronic, with no zero-point energy unless they say so. The slab is Al48Cu24, with its lowest 30 atoms held, in a cell of 1.41 nm² by 25 Å, with a dipole correction. Its k-mesh is 2×2 shifted for structures and 3×3 shifted for energies, which are extrapolated from a Gaussian smearing of 0.2 eV. Each energy had a search for lower electronic states. rev-vdW-DF2's also tested for a magnet, and the other methods have spin only where it found one. Wavenumbers are with the slab held still, so by the reduced mass the stretch of a bond to one of its atoms is too low, by up to about half where that atom is much the lighter. Reactants and products are each at their lowest found, and apart, from runs that aren't among those timed here. Free molecules and solids were relaxed in rev-vdW-DF2 too, in cells and meshes of their own, and each method has one cutoff for them and the slab. Atoms count as bonded within 1.22 times the sum of their covalent radii plus 0.1 Å, and hollows of different stacking aren't told apart.", "search": "The learned potential PET-MAD began 18 scans and 40 guesses with the bonds half made, and refined the lowest, which it also tried at 24 other places. Another learned potential climbed from 32 copies of the lowest tops. DFT tried 2 of the lowest paths, and a lower one may exist. Moves between sites and conformers are taken to be faster than the step. One calculator jumped between all these structures, which is the likely cause of any warning on its trajectory's energy.", "known_errors": ["Against 15 barriers of small molecules on Ru, Rh, Ir and NiAl, derived from measurements (three are those of functionals that match molecular beams, one of them RPBE), the mean absolute error was 0.41 eV (46% of the mean size) in rev-vdW-DF2, 0.50 (55%) in r²SCAN+rVV10, 0.35 (39%) in optB88-vdW and 0.16 (18%) in RPBE. On average rev-vdW-DF2 put the 7 from the gas 0.56 eV (77%) too low, the 5 splittings on the surface 0.29 eV (31%) too low and the 3 recombinations 0.28 eV (22%) too high. In rev-vdW-DF2, 29 differences between them of over 0.2 eV (0.87 on average) were 58% off, and 86% had the right sign. So rev-vdW-DF2 missed our pass mark (0.2 eV and 25%, with differences under 50% off and 85% right in sign). RPBE met it. Trends between faces are barely tested. No measured case had a halogen, a precursor or a large ligand, or was on Mo or a silicide.", "In all 26 whole reactions that were checked against tabulated enthalpies (of metal halides, carbonyls and RuO₄), all four methods put the way from the gaseous precursor to the film too far uphill, by a mean 1.6 to 1.9 eV a molecule (47% to 57% of the mean size). Their spread doesn't show this error, and how it's shared among the steps is unknown.", "A random 162 steps were searched again on PET-MAD alone, about three times as hard and from another seed. In rev-vdW-DF2 its top was over 0.1 eV lower (about 14% of a typical barrier) in 24, and that much higher in 11. Only 10 of the lower ones were converged saddles that lead to the products, and those were at most 0.5 eV lower.", "As a test of the program alone, VASP made r²SCAN+rVV10 single points on the same structures for 1099 steps of smaller fragments without spin. Its barriers differed from our DFT code's by a mean 0.004 eV (0.6% of their mean size), and by at most 0.03."], "outcome": "The top is a saddle that was converged on DFT's forces, with a negative curvature along its mode. DFT relaxations from its two sides gave the structures before and after it. Those could stop at 0.05 eV/Å, so either may be a shelf and no true minimum.", "top_above_the_reactants_eV": {"rev-vdW-DF2": 0.19, "r²SCAN+rVV10": 0.12, "optB88-vdW": 0.23, "RPBE": 0.21, "range": "0.11 eV, 59% of their mean size (0.11 eV without RPBE)"}, "top_above_the_free_molecule_eV": {"rev-vdW-DF2": -1.44, "r²SCAN+rVV10": -1.72, "optB88-vdW": -1.36, "RPBE": -0.93, "range": "0.79 eV, 58% of their mean size (0.36 eV without RPBE)", "signs": "agree"}, "reaction_energy_eV": {"rev-vdW-DF2": -0.1, "r²SCAN+rVV10": -0.26, "optB88-vdW": -0.06, "RPBE": -0.14, "range": "0.20 eV, 143% of their mean size (0.20 eV without RPBE)", "signs": "agree"}, "rates": {"about": "By transition-state theory, at kT/h over the highest in free energy of the top and the two sides, with no tunnelling, diffusion or count of equivalent paths. Where two fragments meet, a constant is per site, and is to be multiplied by both coverages. The adsorbate's atoms vibrate harmonically on a rigid slab, with imaginary modes and those under 50 cm⁻¹ raised to that, which understates the entropy of what is loosely bound.", "°C": [200, 300, 400], "forward": {"rev-vdW-DF2_zero_point_change_to_the_top_eV": -0.05, "rev-vdW-DF2_prefactor_over_the_top_at_300_°C_per_s": "6.4e+12", "log10_rate_constant_per_s": {"rev-vdW-DF2": [11.3, 11.6, 11.8], "r²SCAN+rVV10": [12.0, 12.2, 12.3], "optB88-vdW": [10.9, 11.3, 11.5], "RPBE": [11.1, 11.4, 11.6], "range": [1.1, 0.9, 0.8], "range_without_RPBE": [1.1, 0.9, 0.8]}}, "backward": {"rev-vdW-DF2_zero_point_change_to_the_top_eV": -0.02, "rev-vdW-DF2_prefactor_over_the_top_at_300_°C_per_s": "3.1e+12", "log10_rate_constant_per_s": {"rev-vdW-DF2": [9.6, 10.1, 10.5], "r²SCAN+rVV10": [8.7, 9.3, 9.8], "optB88-vdW": [9.6, 10.1, 10.5], "RPBE": [9.0, 9.6, 10.0], "range": [0.9, 0.8, 0.7], "range_without_RPBE": [0.9, 0.8, 0.7]}}, "from_the_gas": {"about": "Of an ideal gas that is trapped at every collision, and then either leaves or takes this step, on 15 sites a nm².", "collisions_per_site_and_s_at_10_Pa": [12000.0, 11000.0, 10000.0], "log10_chance_per_collision": {"rev-vdW-DF2": [0.0, 0.0, 0.0], "r²SCAN+rVV10": [0.0, 0.0, 0.0], "optB88-vdW": [0.0, 0.0, 0.0], "RPBE": [0.0, 0.0, 0.0], "range": [0.0, 0.0, 0.0], "range_without_RPBE": [0.0, 0.0, 0.0]}}}, "in_rev-vdW-DF2": {"apart": {"AlH2(CH3)*": "Al to 2 Al and 1 Cu; H to 1 Al (×2)", "AlH(CH3)*": "Al to 2 Al and 1 Cu; H to 1 Al", "H*": "H to 1 Al and 1 Cu"}, "along_the_path": {"before": {"eV_against_the_top_on_the_structures_mesh": -0.15, "parting_Al1–H7_Å": 1.75, "bonded": "Al to 2 Al and 1 Cu; H to 1 Al (×2)"}, "top": {"eV_against_the_top_on_the_structures_mesh": 0.0, "parting_Al1–H7_Å": 2.51, "bonded": "Al to 2 Al and 1 Cu; H to 1 Al; H to 1 Al and 1 Cu"}, "after": {"eV_against_the_top_on_the_structures_mesh": -0.01, "parting_Al1–H7_Å": 2.86, "bonded": "Al to 2 Al and 1 Cu; H to 1 Al; H to 1 Al and 1 Cu"}}, "at_the_top": {"bonds_to_the_slab_Å": {"Al1–Cu(s)": [2.39], "Al1–Al(s)": [2.88, 2.96], "H6–Al(s)": [1.78], "H7–Cu(s)": [1.72], "H7–Al(s)": [1.82]}, "own_bonds_Å": {"Al1–C2": 1.96, "C2–H3": 1.1, "C2–H4": 1.1, "C2–H5": 1.1, "Al1–H6": 1.71}, "bader_charge_e": -0.32, "bader_charges_e": {"Al1": 1.79, "C2": -0.72, "H3": 0.01, "H4": 0.01, "H5": 0.01, "H6": -0.82, "H7": -0.59}, "work_function_eV": {"clean": 4.6, "with_it": 4.47}, "d_band_centre_of_the_bonded_atoms_when_clean_eV": -3.3, "largest_move_of_a_slab_atom_Å": 0.27, "wavenumbers_cm-1": "30i 55 77 84 140 228 417 565 613 623 644 793 822 1109 1166 1393 1396 1512 2934 3009 3020", "structure_Å": "Al1 0.00 0.00 1.48; C2 0.33 -0.32 3.39; H3 1.39 -0.57 3.57; H4 -0.29 -1.14 3.77; H5 0.10 0.59 3.97; H6 -1.67 -0.23 1.17; H7 -0.39 -2.36 0.74; Al(s) 0.52 -1.77 -0.73; Cu(s) 1.51 0.54 -0.29; Al(s) 0.06 2.56 0.01; Al(s) -2.73 -1.01 -0.03; Cu(s) -1.47 -3.30 -0.22"}}, "notes": ["No barrier was sought between the gas and its adsorbed state."], "run_times": ["a search for a fragment's poses with the learned potential PET-MAD (79 atoms): 274 s on 16 vCPUs (Intel Xeon).", "a search for a step's saddles with the learned potential PET-MAD (79 atoms): 589 s on 16 vCPUs (Intel Xeon).", "rev-vdW-DF2 search for a saddle and its ends in our DFT code, with the learned potential PET-MAD choosing the steps (79 atoms): 418 s on 16 vCPUs (AMD EPYC).", "rev-vdW-DF2 relaxation of a slab in our DFT code (72 atoms): 53 s on 16 vCPUs (Intel Xeon).", "rev-vdW-DF2 single point on a slab in our DFT code, with a search for lower electronic states, 3 runs (72 to 79 atoms): 18 to 477 s each on 16 vCPUs (AMD EPYC, Intel Xeon).", "r²SCAN+rVV10 single point on a slab in our DFT code, with a search for lower electronic states, 2 runs (72 to 79 atoms): 322 to 431 s each on 16 vCPUs (Intel Xeon).", "optB88-vdW single point on a slab in our DFT code, with a search for lower electronic states, 2 runs (72 to 79 atoms): 32 to 83 s each on 16 vCPUs (AMD EPYC, Intel Xeon).", "RPBE single point on a slab in our DFT code, with a search for lower electronic states, 2 runs (72 to 79 atoms): 27 to 49 s each on 16 vCPUs (AMD EPYC).", "searches for saddles and their ends with a learned potential, and not DFT (79 atoms): 18 s on one shared H100.", "rev-vdW-DF2 force constants of an adsorbate by finite differences in our DFT code, 2 runs (79 atoms): 318 to 587 s each on 16 vCPUs (AMD EPYC, Intel Xeon)."]}